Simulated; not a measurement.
{"formula": "BaSrGa2", "space_group": "Amm2", "property": "electric field gradients and quadrupole couplings", "method": {"name": "r²SCAN", "program": "dft", "known_error": "In our tests on 74 crystals, none a known magnet or with a U, 83 quadrupole couplings lay typically 10% from the measured ones, but small ones can be far off, and in four salts with nearly degenerate d orbitals Fe's Mössbauer splittings were mostly 1.6 to 3 times too large."}, "notes": ["The gradients are for atoms at rest. Vzz is the tensor's principal value of largest size. A coupling is the size of eQVzz/h, for the isotope's tabulated quadrupole moment Q (Stone, IAEA, INDC(NDS)-0833, 2021). A site's number counts its element's sites in the structure's order.", "The gradients are those of the magnetic state, whose order, uneven filling of the orbitals or slight distortion can give a site a gradient or an asymmetry that the structure's symmetry forbids. Where it makes a site's atoms differ, the largest is given. An NQR line leaves out the hyperfine field of that order, which would split it."], "caution": "Some of these results are doubtful; see the notes after them.", "values": {"sites": {"Ba": {"Vzz_1e21_V_per_m2": 4.32, "asymmetry": 0.48, "isotope": "137Ba", "quadrupole_coupling_size_MHz": 24.7, "highest_NQR_line_MHz": 12.8}, "Sr": {"Vzz_1e21_V_per_m2": 2.38, "asymmetry": 0.14, "isotope": "87Sr", "quadrupole_coupling_size_MHz": 17.5, "highest_NQR_line_MHz": 2.92}, "Ga1": {"Vzz_1e21_V_per_m2": -3.23, "asymmetry": 0.44, "Vzz_axis": "along a", "isotope": "69Ga", "quadrupole_coupling_size_MHz": 13.4, "highest_NQR_line_MHz": 6.89}, "Ga2": {"Vzz_1e21_V_per_m2": -3.85, "asymmetry": 0.4, "Vzz_axis": "along a", "isotope": "69Ga", "quadrupole_coupling_size_MHz": 15.9, "highest_NQR_line_MHz": 8.18}}}, "structure": {"cell": {"a": 4.45, "b": 4.924, "c": 12.299}, "sites": [["Ba", "2a", 0, 0, 0], ["Sr", "2b", 0.5, 0, 0.2811], ["Ga", "2a", 0, 0, 0.7036], ["Ga", "2b", 0.5, 0, 0.5945]], "relaxed_in": "r²SCAN", "starting_structure": "a calculated one from the Alexandria database"}, "ground_state": {"method": "r²SCAN", "program": "dft", "energy_above_hull_meV_per_atom": 45, "magnetic_order": "ferromagnetic", "kind_of_order_is_decided_in_this_method": false}, "notes_on_the_results": {"notes": ["By Löwdin's projections, Ga1's p orbital along the axis of Vzz holds 0.76 electrons, and the two across it 0.80 each on average; Ga2's p orbital along the axis of Vzz holds 0.74 electrons, and the two across it 0.79 each on average. These counts move charge from anions to cations, so they compare only between sites with like neighbours, and to about 0.03 electron. In our tests an imbalance of under 0.2 electron followed the gradient poorly.", "At Ba and Sr, a coarser mesh of k-points may change the gradient by up to a quarter, or by 0.04 × 10²¹ V/m² where it is small.", "The remaining notes are on the crystal's structure and ground state.", "The magnetic order is undecided, since no order with opposed spins was tried. DFT often gives a metal weak moments that the real one lacks, so this one's may not be real."]}, "run_times": {"this_property": ["r²SCAN single point with electric field gradients, 2 runs (4 atoms, spin-polarised): 96 s (2,880 k-points) and 4.3 min (7,488 k-points) on 16 vCPUs (AMD EPYC).", "r²SCAN single point (4 atoms, 1,600 k-points, spin-polarised): 99 s on 16 vCPUs (AMD EPYC).", "Together these used 2.0 vCPU-hours."]}}